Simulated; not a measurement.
{"formula": "YMnNi2", "space_group": "R-3m", "property": "magnetocrystalline anisotropy and orbital moments", "method": {"name": "r²SCAN with spin–orbit coupling, in the projected form, by second variation, summed by tetrahedra", "program": "dft", "known_error": "On 20 ferromagnetic metals in our tests, given their measured structures and orders, it had the measured easy direction for 16 and the anisotropy constant within a factor of two for 10, but another order can reverse its sign. r²SCAN has no unique form for spins that can tilt. On 60 random magnets with small cells, in the DFT code but with smearing, older PAW data and coarser k-meshes, the spin–orbit part in its multicollinear form, which we trust less, differed from the projected form's by a median of 21%, and had the other sign for 6. In the projected form, second variation came within 10% of self-consistent runs for 56 of the 58 of those that had both."}, "notes": ["The anisotropy is for 0 K, and includes the dipolar energy. We haven't tested the orbital moments against measurements.", "The remaining notes are on the crystal's structure and ground state.", "r²SCAN can give a metal moments that are too large, or that the real one lacks, and can choose the wrong order."], "caution": "The crystal's structure or ground state is in some doubt; see the notes after the results.", "structure": {"cell": {"a": 4.111, "c": 13.73}, "sites": [["Y", "3a", 0, 0, 0], ["Mn", "3b", 0, 0, 0.5], ["Ni", "6c", 0, 0, 0.2007]], "relaxed_in": "r²SCAN", "starting_structure": "a calculated one from the Alexandria database"}, "values": {"anisotropy_constant_MJ_per_m3": 0.54, "anisotropy_energy_meV_per_magnetic_atom": 0.23, "easy_axis": "[−0.12 −0.25 1]", "hard_axis": "[0.50 1 0.02]", "direction_is_clear_of_the_k_point_error": true, "orbital_moments_μB": {"spins along [−0.12 −0.25 1]": {"Mn": 0.019, "Ni": 0.004}, "spins along a": {"Mn": 0.01, "Ni": 0.007}}}, "ground_state": {"method": "r²SCAN", "program": "dft", "energy_above_hull_meV_per_atom": 42, "magnetic_order": "antiferromagnetic"}, "notes_on_the_results": {"notes": ["In the calculated order, spins are opposed in 2/3 of the Mn–Mn pairs at 4.11 Å and in 1/3 at 5.16 Å. The real crystal's pattern can be another.", "Spin–orbit coupling is added to the collinear state by second variation. In r²SCAN the spin moments within atomic spheres are Mn ±3.52, Ni ±0.12 μB.", "The easiest direction is [−0.12 −0.25 1]. Spins along a cost 0.225 meV per magnetic atom more, and along [0.50 1 0.02], the hardest, 0.406. The barrier between the first two is K = 0.54 MJ/m³, to within about 0.01 from the k-points and how they are summed. The order has less symmetry than the crystal, and this is for the domain whose spins are reversed by the shortest step along [110] and kept by that along a.", "In meV per magnetic atom, the energy along a less that along [−0.12 −0.25 1] is made of +0.243 from spin–orbit coupling in second variation with smearing, −0.001 from removing the smearing and −0.017 from the dipolar fields between the atoms (without a sample's shape). Half the change in each element's spin–orbit energy is Y +0.049, Mn +0.242, Ni −0.049. That splits what two elements cause together equally between them, and would add up to the first part if second order were exact.", "Orbital moments are means over a site's atoms, projected on orthogonalised (Löwdin) atomic orbitals, in second variation, and positive where parallel to the atom's spin.", "The dipolar part is summed over the spin density of the run without spin–orbit coupling. It leaves out each atom's field on itself, taking an atom to be all the points that lie nearest to it. With touching spheres as the atoms, it would be −0.006 meV per magnetic atom, in place of −0.017.", "In its projected form, r²SCAN sees the spin density only along the direction that is being tested, so a tilt of the spins away from that direction has no exchange field.", "The finest k-mesh has 2,304 points. The directions' energies are summed on it by tetrahedra, which have no smearing but converge more slowly with the k-mesh. The density, the spin and orbital moments and the elements' shares have a Gaussian smearing of 0.1 eV. The PAW data and the cutoff, of 528 eV, are the defaults of the DFT code.", "The remaining notes are on the crystal's structure and ground state.", "In its magnetic order, a distortion strains the crystal by up to 0.8% and shifts atoms by up to 0.01 Å, which is averaged out in the structure that is given."]}, "run_times": {"this_property": ["r²SCAN single point (8 atoms, 288 k-points, spin-polarised): 24 s on 4 vCPUs (Intel Xeon).", "NumPy and SciPy, dipolar sum over the spin density: 3 s on 4 vCPUs (Intel Xeon).", "r²SCAN single point with force-theorem magnetic anisotropy, continued from the converged state (8 atoms, 288 k-points, 2,304-point k-mesh for the non-self-consistent bands, spin-polarised): 3.9 min on 4 vCPUs (Intel Xeon).", "Together these used 18 vCPU-minutes."]}}